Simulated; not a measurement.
{"material": "amorphous Si₃₈Se₆₂", "nominal_atomic_percent": {"Se": 62.0, "Si": 38.0}, "how_its_cells_were_made": "A learned potential (a NEP) cooled 6 melts of about 100 atoms (starting temperature 1200 K) at 0.7 K/ps, under 0.3 GPa, and another, PET-MAD, annealed them. VASP, in r²SCAN+rVV10 without spin, then relaxed each glass's atoms and volume at 0 K. The melts were cooled under a load, which was chosen to bring six trial glasses near their measured densities. So fast a quench leaves more disorder than a real glass has, and the composition may really crystallise or unmix.", "cell": "Number 6 of 6. One cell's values scatter about the glass's.", "atoms_in_the_cell": {"Se": 62, "Si": 38}, "structure": {"method": "A learned potential's quench, last relaxed in r²SCAN+rVV10 by our DFT code.", "cubic_cell_side_angstrom": 14.597, "positions_angstrom": {"Se": [[13.21, 10.95, 5.39], [6.99, 2.41, 7.0], [4.56, 0.08, 4.99], [10.16, 11.85, 14.56], [6.7, 12.75, 2.64], [12.85, 7.55, 4.35], [7.66, 10.89, 6.36], [3.96, 1.62, 12.39], [9.98, 11.16, 3.32], [11.56, 0.57, 0.78], [10.93, 12.23, 8.05], [1.87, 3.06, 4.43], [10.89, 5.62, 1.74], [13.02, 8.57, 0.8], [2.53, 5.89, 13.63], [12.84, 6.07, 13.0], [2.81, 12.66, 13.09], [8.89, 11.62, 11.6], [1.0, 10.85, 8.36], [3.69, 11.82, 6.3], [9.79, 8.29, 13.34], [6.41, 13.4, 13.47], [6.54, 5.7, 12.79], [3.36, 6.73, 2.92], [2.24, 8.44, 5.69], [13.67, 0.55, 9.7], [10.48, 1.29, 7.4], [0.71, 3.99, 10.2], [7.57, 13.77, 8.74], [2.83, 14.0, 9.41], [10.57, 0.54, 11.67], [6.74, 9.97, 0.62], [12.23, 14.33, 4.15], [13.37, 13.25, 13.05], [0.1, 5.81, 6.8], [9.88, 3.88, 13.46], [13.39, 2.5, 5.93], [2.42, 13.28, 2.12], [8.14, 10.29, 9.78], [3.88, 3.26, 8.36], [12.51, 9.96, 11.95], [1.38, 8.12, 10.87], [4.12, 5.98, 10.34], [14.35, 5.18, 1.98], [6.82, 2.03, 3.19], [4.78, 8.83, 12.54], [10.89, 5.17, 6.68], [7.97, 2.94, 10.7], [9.17, 7.89, 5.05], [11.64, 3.75, 10.05], [8.6, 14.07, 5.09], [6.8, 6.06, 2.6], [5.78, 6.21, 6.21], [0.73, 14.21, 6.61], [4.35, 9.12, 8.69], [11.78, 8.49, 7.78], [10.33, 2.68, 3.91], [13.63, 2.46, 12.98], [13.4, 11.97, 1.96], [6.87, 2.38, 14.53], [3.21, 2.45, 1.35], [2.89, 9.75, 1.1]], "Si": [[4.31, 14.31, 13.63], [11.21, 7.29, 5.9], [4.98, 6.65, 1.31], [4.81, 8.8, 0.23], [2.19, 6.66, 7.12], [12.82, 6.3, 0.68], [5.65, 2.06, 5.16], [3.2, 7.27, 11.97], [1.62, 2.92, 8.37], [13.55, 2.62, 10.69], [9.55, 10.12, 5.33], [12.09, 8.2, 13.35], [11.41, 10.46, 6.71], [8.33, 0.55, 7.07], [10.4, 10.41, 12.77], [5.58, 0.12, 2.93], [2.82, 9.97, 7.27], [5.81, 12.07, 0.64], [12.52, 5.53, 3.35], [4.02, 3.76, 4.89], [12.26, 0.65, 13.2], [12.02, 12.07, 3.8], [7.68, 3.7, 12.86], [3.88, 5.02, 6.79], [3.88, 0.26, 1.33], [10.46, 0.75, 5.17], [4.65, 2.86, 14.22], [11.87, 3.96, 5.0], [5.07, 5.66, 4.05], [2.85, 7.48, 9.22], [8.67, 11.82, 8.19], [2.09, 12.73, 7.65], [1.09, 0.67, 8.62], [4.7, 5.2, 14.12], [0.72, 3.67, 6.33], [3.43, 11.9, 0.57], [10.12, 2.78, 11.46], [12.13, 12.98, 0.34]]}}, "density": {"method": "The volume that VASP's r²SCAN+rVV10 gave after the learned potential's quench.", "known_error": "It was about 4% under the measured density in 32 chalcogenide glasses and films.", "g_per_cm3": 3.18}, "thermal_conductivity": {"method": "Calculated by the harmonic theory of Allen and Feldman, in r²SCAN+rVV10 without spin, by our plane-wave PAW DFT code. That relaxed the cell's atoms again at its volume, to 0.003 eV/Å, and found its force constants by perturbation theory, at 300 eV and Γ. They were interpolated to 4×4×4 wavevectors, with the long-ranged forces of the Born charges. A mode's diffusivity sums its couplings to the others by the heat flux, and we gave that sum's delta function a Gaussian's standard deviation of 0.53 meV, which is four spacings of the lower half of the modes. The modes have Bose–Einstein statistics, and the structure is frozen at every temperature. Anharmonicity, the long free paths of sound waves, any electrons' heat and a film's interfaces are left out.", "known_error": "It usually reads low, and it failed its check on changes. For about 35 chalcogenide glasses and films at room temperature, it gave a median of about 0.75 of the measured value, and 0.6 to 1.15 for eight in ten. Most bulk selenides read about 0.7, as did Ge₂Sb₂Te₅, the best-measured film, while one laboratory's films and two Te-rich glasses mostly read high. It followed the changes among bulk Ge–Ga–Se glasses, but among like tellurides it did worse than assuming none. Other temperatures are unchecked, and many such glasses soften or crystallise below 600 K.", "at_300_k_w_per_m_k": 0.16, "along_x_y_and_z_at_300_k_w_per_m_k": [0.0924, 0.227, 0.16], "by_temperature_w_per_m_k": {"100 K": 0.125, "150 K": 0.14, "200 K": 0.15, "250 K": 0.156, "300 K": 0.16, "400 K": 0.164, "500 K": 0.167, "600 K": 0.168}}, "dielectric_response": {"method": "Perturbation theory in r²SCAN+rVV10 by our DFT code, on one shifted k-point, with the ions' part from the harmonic modes at Γ. One soft mode can dominate that part in a cell.", "known_error": "These weren't checked against measurements, and defect levels in a quenched cell's gap can inflate them. In 99 chalcogenide cells the electronic constant was a median 6% above that of a method in VASP, and the static one 9%.", "electronic_dielectric_constant": 4.7, "static_dielectric_constant": 5.88, "mean_born_charges_e": {"Se": -1.11, "Si": 1.81}}, "run_times": ["r²SCAN+rVV10 relaxation, perturbation theory with a field and Allen–Feldman sums in our DFT code (100 atoms): 775 s on 16 vCPUs (AMD EPYC)."]}